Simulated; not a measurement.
{"formula": "Sm(OH)2Cl", "space_group": "Pnma", "property": "Seebeck coefficient against doping and temperature", "of": {"carriers": "electrons"}, "method": {"name": "Boltzmann equation at a constant relaxation time, on r²SCAN's bands with spin–orbit coupling", "program": "VASP 6.6.1 and BoltzTraP2 26.3.1", "known_error": "In our only tests with gaps over 1 eV in r²SCAN, on three oxides and TiCoSb, whose gaps reach 2.2 eV, it fell short of all 14 measured coefficients, typically by a third."}, "notes": ["The bands are VASP's, with its own PAW files, since our DFT code can't give spin–orbit coupling with the PAW files that we made to hold 4f in the core. So their gap without the coupling can differ from the ground state's.", "BoltzTraP2 interpolated the bands from 78 k-points that symmetry leaves distinct, and misses further points near the edges by about 3 meV.", "Each mass is that of one parabolic band with as many electrons and the same conductivity or Seebeck coefficient.", "The values without an axis are for grains of all orientations side by side.", "While one sign of carrier conducts, the coefficient depends on how the relaxation time changes with energy, and not on its length. The second set of values has scattering in proportion to the density of states, which in doped crystals missed measurements by more, nearly always falling short, and sometimes had the wrong sign.", "The highest power factor is sought among the dopings of 10¹⁷ to 10²¹ per cm³ that give the coefficient the carriers' own sign, and leave the Fermi level within 0.5 eV of the gap.", "Doping only moves the Fermi level in the static crystal's bands, which is crude at 10²¹ per cm³. Phonon drag and polarons are left out, and whether the crystal can be so doped or so heated isn't calculated.", "The remaining notes are on the crystal's structure and ground state.", "Sm is calculated as trivalent, with its 4f electrons held in the core, so their moment and levels are left out. Its PAW file is pslibrary's, regenerated with an added f projector that was set by agreement with VASP.", "Sm's empty 4f level may really lie below the conduction band, and narrow the gap.", "The gap in r²SCAN is usually too narrow, unless a real 4f level lies inside it."], "values": {"net_doping_per_cm3": [1e+18, 1e+19, 1e+20, 1e+21], "seebeck_coefficient_microvolt_per_K": {"300 K": [-491, -296, -128, -35], "600 K": [-589, -392, -204, -67], "900 K": [-647, -449, -256, -98]}, "seebeck_coefficient_with_scattering_by_density_of_states_microvolt_per_K": {"300 K": [-436, -242, -83, -1], "600 K": [-527, -330, -145, -8], "900 K": [-579, -382, -189, -28]}, "seebeck_coefficient_by_axis_microvolt_per_K": {"a": {"300 K": [-495, -301, -137, -33], "600 K": [-596, -398, -209, -57], "900 K": [-646, -448, -253, -80]}, "b": {"300 K": [-488, -293, -121, -37], "600 K": [-583, -386, -199, -79], "900 K": [-650, -452, -261, -121]}, "c": {"300 K": [-490, -295, -124, -37], "600 K": [-587, -390, -203, -65], "900 K": [-645, -447, -254, -92]}}, "conductivity_over_relaxation_time_1e18_per_ohm_m_s": {"300 K": [0.027, 0.27, 2.5, 17], "600 K": [0.024, 0.24, 2.3, 16], "900 K": [0.021, 0.21, 2.0, 15]}, "conductivity_over_relaxation_time_by_axis_1e18_per_ohm_m_s": {"a": {"300 K": [0.028, 0.27, 2.6, 20], "600 K": [0.026, 0.26, 2.5, 18], "900 K": [0.023, 0.23, 2.2, 16]}, "b": {"300 K": [0.03, 0.3, 2.8, 18], "600 K": [0.026, 0.26, 2.4, 17], "900 K": [0.022, 0.22, 2.1, 16]}, "c": {"300 K": [0.023, 0.23, 2.1, 15], "600 K": [0.02, 0.2, 1.9, 14], "900 K": [0.017, 0.17, 1.6, 12]}}, "fermi_level_above_the_conduction_band_bottom_eV": {"300 K": [-0.08, -0.02, 0.06, 0.28], "600 K": [-0.23, -0.11, 0.03, 0.27], "900 K": [-0.4, -0.22, -0.03, 0.24]}, "conductivity_mass_in_electron_masses": {"300 K": [1.0, 1.1, 1.1, 1.6], "600 K": [1.2, 1.2, 1.2, 1.7], "900 K": [1.4, 1.4, 1.4, 1.9]}, "seebeck_mass_in_electron_masses": {"300 K": [0.98, 0.99, 1.1, 1.2], "600 K": [1.0, 1.1, 1.1, 1.1], "900 K": [1.1, 1.1, 1.1, 1.2]}, "highest_power_factor_over_relaxation_time_1e10_W_per_m_K2_s": {"300 K": 4.1, "600 K": 10, "900 K": 17}, "doping_at_that_power_factor_per_cm3": {"300 K": 1e+20, "600 K": 2e+20, "900 K": 4e+20}, "seebeck_coefficient_at_that_power_factor_microvolt_per_K": {"300 K": -117, "600 K": -146, "900 K": -156}, "gap_of_these_bands_eV": 5.2}, "structure": {"cell": {"a": 12.663, "b": 3.752, "c": 6.263}, "sites": [["Sm", "4c", 0.0609, 0.25, 0.2483], ["O", "4c", 0.0444, 0.25, 0.6332], ["O", "4c", 0.4184, 0.25, 0.5003], ["H", "4c", 0.1136, 0.25, 0.6988], ["H", "4c", 0.3475, 0.25, 0.4432], ["Cl", "4c", 0.2809, 0.25, 0.9092]], "relaxed_in": "r²SCAN", "starting_structure": "a measured one from the Crystallography Open Database"}, "ground_state": {"method": "r²SCAN", "program": "our DFT code", "energy_above_hull_meV_per_atom": 0, "magnetic_order_without_4f_moments": "none"}, "notes_on_the_results": {"notes": ["The bands have a gap of 5.20 eV, against a gap of 5.23 eV without spin–orbit coupling. The 4f electrons of Sm are held in the core. That leaves out their moments, which would scatter the carriers, and their levels, which may lie in the gap and trap them.", "Within 0.3 eV of their bottom, the conduction bands have minima at Γ (one valley)."]}, "run_times": {"this_property": ["VASP, r²SCAN single point, 2 runs (24 atoms): 2.1 min (16 k-points, light settings) and 5.0 min (64 k-points) on 4 vCPUs (AMD EPYC).", "VASP, r²SCAN single point with band energies (24 atoms, 30 k-points, bands at 70 k-points): 4.8 min on 16 vCPUs (AMD EPYC).", "VASP, r²SCAN+SOC single point with band energies, 3 runs (24 atoms, 30 k-points): from 13 min (bands at 5 k-points) to 34 min (bands at 65 k-points) on 16 vCPUs (AMD EPYC), summing to 63 min.", "BoltzTraP2, band interpolation and Boltzmann transport (24 atoms, 16 bands, 78 irreducible k-points): 8 s on 4 vCPUs (AMD EPYC).", "BoltzTraP2, band interpolation and search for valleys (24 atoms, 16 bands, 78 irreducible k-points): 4 s on 4 vCPUs (AMD EPYC).", "Together these used 19 vCPU-hours."]}}